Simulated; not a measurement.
{"material": "Al0.67Sc0.33N with Si on 6.25% of the cation sites and compensating vacancies on 2.08% of the cation sites, stress-free", "wanted": "its permittivity, stiffness and piezoelectric constants", "series": ["Wurtzites with 3 Si on cation sites and 1 cation vacancy, in a cell of 48 formula units, stress-free: the host changes", "Al0.67Sc0.33N with 3 X on cation sites and 1 cation vacancy, in a cell of 48 formula units, stress-free: the element X changes", "Al0.67Sc0.33N with 3n Si on cation sites and n cation vacancies, in a cell of 48 formula units, stress-free: the number n changes"], "method": "Plane-wave PAW DFT in our DFT code, at 0 K, in a neutral periodic cell of 48 formula units, Al28Sc16Si3N48, with a smooth cutoff centred at 570 eV (510 in HSE06). Structures were searched with the learned potential PET-MAD, and relaxed on the forces of r²SCAN+rVV10. The cations are in one fixed quasi-random arrangement. Vacancies and guest anions are on the lowest sites that a search of the stress-free phase found. The cell's a and c are relaxed, and it keeps its hexagonal shape. Values in r²SCAN, PBEsol, LDA and HSE06 are each relaxed again in that functional, on its own lattice. Gaps are between the last filled and the first empty level on four k-points that include Γ, after a search for lower electronic states. Optical permittivities and Born charges are by perturbation theory, on k-points that our DFT code refines. The ions' harmonic response, the stiffness and the Berry phases are by finite differences on the k-point (¼, ¼, ¼), and in HSE06 on those four points.", "definitions": "Permittivities are relative and at fixed strain, stiffnesses are at fixed field, and piezoelectric constants are the proper ones. All are those of one domain, with no part from moving walls, hopping defects or a change of phase. Axis 3 is c, from a cation to the anion that it bonds along c, and the tensors are averaged about it. d33f = e33/C33 and e31f = e31 − e33·C13/C33 are a clamped film's, kt² = e33²/(e33² + ε₀·ε33·C33), and the sound speed is the longitudinal one at open circuit. The effective polar frequency is that at which one vibration with all the Born charges' strength would give the ions' part of the permittivity. The shifts are means along axis 3, for a field or a strain along it, and linearity is tested only there. Coordinations are Hoppe's effective ones.", "known_errors": ["Mean errors of r²SCAN+rVV10 against measurements at room temperature, with marks that were set beforehand: undoped wurtzites' stiffness, 5% on 15 values (mark 10%); undoped wurtzites' piezoelectric constants, 17% on 6 values (mark 20%); undoped wurtzites' static permittivity, 8% on 5 values (mark 15%); AlScN's stiffness, 5% on 14 values (mark 10%) and 8% on 6 changes with doping (mark 50%); AlScN's piezoelectric constants e, 10% on 11 values (mark 20%) and 22% on 2 changes with doping (mark 50%); AlScN's piezoelectric constants d, 13% on 7 values (mark 30%); d33 in wurtzite alloys other than AlScN, 57% on 4 values (mark 30%), which misses; their gain in d33, 37% on 6 changes with doping (mark 50%); AlN alloys' coupling, 36% on 7 values (mark 30%) and 65% on 2 changes with doping (mark 50%), which misses; AlN alloys' sound speed, 6% on 5 values (mark 7%) and 20% on 3 changes with doping (mark 50%); AlN alloys' static permittivity, 19% on 8 values (mark 20%); wurtzites' optical permittivity, 12% on 11 values (mark 10%) and 37% on 5 changes with doping (mark 50%), which misses.", "For AlN and its alloys alone, the sizes were off by these amounts: static permittivity −35 to +15% (9 values); constants e −13 to +24% (14 values); constants d −22 to +28% (9 values); coupling −4 to +94% (7 values); stiffness −16 to +14% (19 values); optical permittivity −6 to −3% (3 values).", "Most alloys' measured values are films' or resonators', and laboratories differ by up to about half, so that error may not all be the method's. Strained films, GaN's piezoelectric constants and hosts other than AlN, GaN and ZnO weren't checked against measurements.", "Against denser k-meshes, in three alloys, the semilocal permittivities, stiffnesses and e33 moved by 0.2% at most, and the shears' e by under 2%.", "In 8 polar cells VASP, along our DFT code's patterns of shifts, differed on average by 12.6% in the ions' part of ε33, 1.2% in e33 and 0.3% in C33.", "In 12 nitride alloys, the standard deviation between two or three quasi-random arrangements was 0 to 8% in e33, 1 to 12% in d33f and 0 to 5% in ε33."], "phases": {"wurtzite": {"static_permittivity_33": {"r²SCAN+rVV10": 13.17, "r²SCAN": 13.08, "PBEsol": 14.08, "LDA": 13.96, "HSE06": 12.87}, "static_permittivity_11": {"r²SCAN+rVV10": 9.72, "r²SCAN": 9.76, "PBEsol": 10.28, "LDA": 10.09, "HSE06": 9.5}, "optical_permittivity_33": {"r²SCAN+rVV10": 5.21, "r²SCAN": 5.19, "PBEsol": 5.71, "LDA": 5.67, "HSE06": 4.94}, "optical_permittivity_11": {"r²SCAN+rVV10": 4.99, "r²SCAN": 4.97, "PBEsol": 5.43, "LDA": 5.39, "HSE06": 4.74}, "e33_C_per_m2": {"r²SCAN+rVV10": 2.4, "r²SCAN": 2.28, "PBEsol": 2.53, "LDA": 2.69, "HSE06": 2.38}, "e31_C_per_m2": {"r²SCAN+rVV10": -0.64, "r²SCAN": -0.61, "PBEsol": -0.65, "LDA": -0.69, "HSE06": -0.62}, "e15_C_per_m2": {"r²SCAN+rVV10": -0.31, "r²SCAN": -0.3, "PBEsol": -0.31, "LDA": -0.32, "HSE06": -0.3}, "d33_pm_per_V": {"r²SCAN+rVV10": 20.6, "r²SCAN": 18.6, "PBEsol": 26.2, "LDA": 28.7, "HSE06": 20.2}, "d31_pm_per_V": {"r²SCAN+rVV10": -7.2, "r²SCAN": -6.5, "PBEsol": -9.0, "LDA": -9.8, "HSE06": -7.0}, "d15_pm_per_V": {"r²SCAN+rVV10": -3.4, "r²SCAN": -3.2, "PBEsol": -3.6, "LDA": -3.5, "HSE06": -3.2}, "d33f_pm_per_V": {"r²SCAN+rVV10": 11.78, "r²SCAN": 10.98, "PBEsol": 14.03, "LDA": 14.69, "HSE06": 11.67}, "e31f_C_per_m2": {"r²SCAN+rVV10": -2.11, "r²SCAN": -1.95, "PBEsol": -2.37, "LDA": -2.61, "HSE06": -2.07}, "thickness_coupling_kt2_percent": {"r²SCAN+rVV10": 19.5, "r²SCAN": 17.8, "PBEsol": 22.2, "LDA": 24.3, "HSE06": 19.6}, "C33_GPa": {"r²SCAN+rVV10": 204, "r²SCAN": 207, "PBEsol": 181, "LDA": 183, "HSE06": 204}, "C11_GPa": {"r²SCAN+rVV10": 304, "r²SCAN": 303, "PBEsol": 287, "LDA": 301, "HSE06": 306}, "C12_GPa": {"r²SCAN+rVV10": 144, "r²SCAN": 140, "PBEsol": 141, "LDA": 150, "HSE06": 142}, "C13_GPa": {"r²SCAN+rVV10": 125, "r²SCAN": 122, "PBEsol": 122, "LDA": 130, "HSE06": 124}, "C44_GPa": {"r²SCAN+rVV10": 93, "r²SCAN": 93, "PBEsol": 88, "LDA": 92, "HSE06": 95}, "sound_speed_along_c_km_per_s": {"r²SCAN+rVV10": 8.67, "r²SCAN": 8.67, "PBEsol": 8.3, "LDA": 8.37, "HSE06": 8.67}, "gap_eV": {"r²SCAN+rVV10": 2.87, "r²SCAN": 2.9, "PBEsol": 2.47, "LDA": 2.43, "HSE06": 3.76}, "lattice_constants_A": {"r²SCAN+rVV10": [3.247, 5.016], "r²SCAN": [3.249, 5.035], "PBEsol": [3.252, 5.003], "LDA": [3.23, 4.947], "HSE06": [3.248, 5.02]}, "what_explains_them_in_r²SCAN+rVV10": {"c_over_a": 1.545, "mean_u": 0.3947, "least_and_most_buckling_of_a_column_A": [0.04, 0.73], "volume_per_cation_site_A3": 22.9, "density_g_per_cm3": 3.372, "by_element": {"Al": {"coordination": 3.9, "bond_A": 1.902, "bader_charge_e": 2.49, "born_charge_11_33_e": [2.64, 2.76], "shift_against_N_pm_per_MV_per_cm": 0.27, "shift_against_N_pm_per_percent_of_strain": 1.03}, "Sc": {"coordination": 4.0, "bond_A": 2.077, "bader_charge_e": 1.88, "born_charge_11_33_e": [3.04, 3.26], "shift_against_N_pm_per_MV_per_cm": 0.47, "shift_against_N_pm_per_percent_of_strain": 2.3}, "Si": {"coordination": 3.9, "bond_A": 1.768, "bader_charge_e": 3.14, "born_charge_11_33_e": [3.22, 3.4], "shift_against_N_pm_per_MV_per_cm": 0.22, "shift_against_N_pm_per_percent_of_strain": 0.34}, "N": {"coordination": 3.6, "bond_A": 1.925, "bader_charge_e": -2.28, "born_charge_11_33_e": [-2.75, -2.91]}}, "largest_shear_stress_that_the_held_shape_leaves_GPa": 1.4, "vacancies'_and_guest_anions'_sites": [{"what": "cation vacancy", "bonded_sites": ["N", "N", "N", "N"], "nearest_dopant_A": 3.1}], "effective_polar_frequency_11_33_per_cm": [601, 488], "ions'_part_of_the_permittivity_33": {"linear": 7.95, "between fields of ±1 MV/cm": 7.94}, "with_the_ions_clamped": {"e33_C_per_m2": -0.53, "C33_GPa": 375}, "ions'_part_of_e33_C_per_m2": {"linear": 2.93, "between strains of ±0.5%": 2.93}}, "second_code": {"method": "VASP 6.6.1, in r²SCAN+rVV10 at 600 eV on a shifted 2×2×2 k-mesh, from its own forces, stresses and Berry phases at our DFT code's structure, with the ions free only along our DFT code's patterns of shifts", "ions'_part_of_the_permittivity_33": {"our DFT code": 7.95, "VASP": 7.79}, "e33_C_per_m2": {"our DFT code": 2.4, "VASP": 2.39}, "C33_GPa": {"our DFT code": 204, "VASP": 205}}}}, "changes": {"from": "AlN with Sc on 33.3% of the cation sites, stress-free", "the wurtzite phase's static permittivity along c": {"r²SCAN+rVV10": 0.24, "r²SCAN": 0.19, "PBEsol": 0.17, "LDA": 0.2, "HSE06": 0.09, "methods_agree_on_the_sign": "yes"}, "the wurtzite phase's e33, in C/m²": {"r²SCAN+rVV10": -0.12, "r²SCAN": -0.13, "PBEsol": -0.16, "LDA": -0.16, "HSE06": -0.15, "methods_agree_on_the_sign": "yes"}, "the wurtzite phase's d33 with its plane clamped, in pm/V": {"r²SCAN+rVV10": -0.28, "r²SCAN": -0.34, "PBEsol": -0.49, "LDA": -0.6, "HSE06": -0.5, "methods_agree_on_the_sign": "yes"}, "the wurtzite phase's thickness coupling kt², in %": {"r²SCAN+rVV10": -1.5, "r²SCAN": -1.5, "PBEsol": -1.8, "LDA": -2.1, "HSE06": -1.8, "methods_agree_on_the_sign": "yes"}, "the wurtzite phase's C33, in GPa": {"r²SCAN+rVV10": -5, "r²SCAN": -6, "PBEsol": -4, "LDA": -4, "HSE06": -4, "methods_agree_on_the_sign": "yes"}}, "r²SCAN+rVV10_structure_of_the_wurtzite_phase": {"cell_A": [[9.74, 0.0, 0.0], [0.0, 11.247, 0.0], [0.0, 0.0, 10.032]], "fractional_positions": {"Al": "0.9988 0.0100 0.0020; 0.1668 0.2445 0.0019; 0.9982 0.1611 0.2521; 0.9935 0.0073 0.5064; 0.1553 0.2532 0.5016; 0.9959 0.1725 0.7533; 0.1641 0.4124 0.7547; 0.1539 0.9218 0.2596; 0.9922 0.4927 0.5041; 0.9923 0.6682 0.7479; 0.1596 0.9202 0.7516; 0.3337 0.1633 0.2604; 0.5096 0.2480 0.4989; 0.3425 0.5003 0.0133; 0.5029 0.7471 0.9961; 0.5125 0.9175 0.2588; 0.5143 0.7506 0.5069; 0.5071 0.9122 0.7468; 0.8310 0.2465 0.9990; 0.6694 0.1569 0.2574; 0.6758 0.9990 0.5050; 0.8322 0.2510 0.5029; 0.6717 0.1654 0.7498; 0.8405 0.9182 0.2616; 0.6781 0.4997 0.5097; 0.8298 0.7515 0.5051; 0.6763 0.6677 0.7476; 0.8393 0.9213 0.7490", "Sc": "0.1629 0.4122 0.2380; 0.9956 0.4986 0.9892; 0.1581 0.7551 0.0008; 0.1593 0.7522 0.4938; 0.3362 0.0002 0.0081; 0.5009 0.2582 0.0098; 0.3372 0.9962 0.4843; 0.3282 0.1613 0.7365; 0.5039 0.4144 0.7228; 0.3375 0.6750 0.2409; 0.3398 0.4930 0.4756; 0.3330 0.6676 0.7462; 0.6701 0.0027 0.9992; 0.8231 0.4128 0.2470; 0.8295 0.7536 0.9991; 0.6664 0.6620 0.2503", "Si": "0.9920 0.6696 0.2614; 0.8315 0.4166 0.7518; 0.6572 0.5021 0.9920", "N": "0.9970 0.0009 0.1936; 0.1656 0.2284 0.1909; 0.9930 0.1678 0.4441; 0.1455 0.4116 0.4444; 0.9984 0.0097 0.6950; 0.1472 0.2565 0.6905; 0.9975 0.1743 0.9426; 0.1800 0.4100 0.9520; 0.9932 0.5258 0.1949; 0.1393 0.7543 0.2196; 0.9808 0.6553 0.4400; 0.1461 0.9272 0.4449; 0.9890 0.4938 0.7073; 0.1487 0.7561 0.7036; 0.9939 0.6664 0.9316; 0.1550 0.9293 0.9415; 0.3317 0.9896 0.2267; 0.5023 0.2101 0.2015; 0.3299 0.1825 0.4541; 0.5220 0.4118 0.4968; 0.3338 0.9786 0.6955; 0.5123 0.2340 0.6907; 0.3255 0.1706 0.9415; 0.5062 0.4366 0.9403; 0.3322 0.5025 0.2021; 0.5122 0.7666 0.1813; 0.3491 0.6798 0.4527; 0.5246 0.9093 0.4467; 0.3136 0.4949 0.6893; 0.5197 0.7502 0.6939; 0.3382 0.6644 0.9620; 0.5042 0.9038 0.9340; 0.6781 0.9935 0.2077; 0.8344 0.2359 0.1874; 0.6745 0.1627 0.4491; 0.8319 0.4134 0.4533; 0.6737 0.0005 0.6971; 0.8330 0.2631 0.6969; 0.6761 0.1739 0.9345; 0.8088 0.4134 0.9297; 0.6760 0.5040 0.1592; 0.8514 0.7549 0.2090; 0.6723 0.6622 0.4582; 0.8382 0.9159 0.4523; 0.6990 0.5060 0.6974; 0.8354 0.7550 0.6966; 0.6586 0.6533 0.9368; 0.8480 0.9252 0.9362"}}, "run_times": ["one phase's search with PET-MAD, and its r²SCAN+rVV10 relaxations in our DFT code, 2 runs (95 atoms): 547 to 860 s each on 8 vCPUs (AMD EPYC).", "r²SCAN+rVV10 relaxations and responses to fields and strains, for 1 phase, in our DFT code (95 atoms): 741 s on 16 vCPUs (AMD EPYC).", "the phases relaxed again in r²SCAN, in our DFT code, with steps from PET-MAD (95 atoms): 58 s on 8 vCPUs (AMD EPYC).", "r²SCAN relaxations and responses to fields and strains, for 1 phase, in our DFT code (95 atoms): 380 s on 16 vCPUs (AMD EPYC).", "the phases relaxed again in PBEsol, in our DFT code, with steps from PET-MAD (95 atoms): 42 s on 8 vCPUs (AMD EPYC).", "PBEsol relaxations and responses to fields and strains, for 1 phase, in our DFT code (95 atoms): 874 s on 16 vCPUs (Intel Xeon).", "the phases relaxed again in LDA, in our DFT code, with steps from PET-MAD (95 atoms): 51 s on 8 vCPUs (AMD EPYC).", "LDA relaxations and responses to fields and strains, for 1 phase, in our DFT code (95 atoms): 400 s on 16 vCPUs (AMD EPYC).", "HSE06 relaxations and responses to fields and strains, for 1 phase, in our DFT code (95 atoms): 144 s on one H200."]}